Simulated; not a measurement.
{"formula": "Rb2KPuF6", "space_group": "C2/m", "property": "refractive index and optical absorption", "method": {"name": "r²SCAN by independent particles, moved to HSE06's gap, without excitons, local fields, phonons or spin–orbit coupling", "program": "dft", "known_error": "We have no test on magnets, and in our tests on 54 other crystals with direct gaps over 1.2 eV, it missed the refractive index measured below the gap by 3% on average."}, "notes": ["Spin–orbit coupling, which is left out, splits a partly filled f shell, and may change the gap and this spectrum markedly.", "The onsets share the error of HSE06's gap. We have no test on such magnets, and in our tests on four magnetic dioxides of actinides HSE06 missed the measured gap by 0.3 eV on average.", "Coordinates of k are in the reciprocal axes of the conventional cell.", "The remaining notes are on the crystal's structure and ground state.", "A partly filled 5f shell has several states in r²SCAN, and a calculation can end in one that is up to 0.1 eV per atom above the lowest, with another gap and another ranking of the magnetic orders.", "r²SCAN puts the filled 5f levels of plutonium too high and the empty ones too low, so the real gap may be much wider than r²SCAN's, as it was by 1.5 to 2 eV in our tests of three dioxides.", "With spin–orbit coupling a gap in r²SCAN is usually too narrow, so it needn't be nearer the real one than the gap without.", "r²SCAN can choose the wrong magnetic order, or give one to a crystal that really has none."], "caution": "Some of these results are doubtful; see the notes after them.", "structure": {"cell": {"a": 11.645, "b": 6.574, "c": 6.71, "beta": 125.48}, "sites": [["Rb", "4i", 0.25, 0, 0.7696], ["K", "2a", 0, 0, 0], ["Pu", "2d", 0, 0.5, 0.5], ["F", "4i", 0.2682, 0, 0.3742], ["F", "8j", 0.065, 0.2639, 0.7951]], "relaxed_in": "r²SCAN", "starting_structure": "a calculated one from the Alexandria database"}, "values": {"refractive_index_at_long_wavelengths": 1.44, "electronic_permittivity": 2.08, "refractive_index_at_589_nm": 1.45, "refractive_index_at_589_nm_by_polarisation": {"at 4° from a": 1.44, "along b": 1.45, "nearly perpendicular to the ab plane": 1.46}, "birefringence_at_long_wavelengths": 0.011, "birefringence_at_589_nm": 0.011, "abbe_number": 71, "onset_of_direct_absorption_at_1_per_μm_eV": 5.68, "onset_above_band_gap_eV": 2.28, "onset_of_direct_absorption_at_10_per_μm_eV": 5.95, "direct_absorption_at_589_nm_per_μm": 0, "efficiency_of_an_ideal_solar_cell_0.5_μm_thick_by_direct_absorption_percent": 0.0}, "ground_state": {"method": "r²SCAN", "program": "dft", "energy_above_hull_meV_per_atom": 36, "magnetic_order": "ferromagnetic", "kind_of_order_is_decided_in_this_method": false}, "notes_on_the_results": {"notes": ["Every transition is moved up by 2.05 eV, which makes the least direct gap 3.40 eV, as in HSE06. That is also its band gap.", "The transition across r²SCAN's least direct gap, at the zone-boundary point k = (1, 0, −0.5), is forbidden or nearly so: its Kane energy 2|p|²/m is under 0.01 eV. No transition at that point up to 3.0 eV higher has a mean Kane energy of 1 eV.", "Direct absorption that is under 1 per μm, but can still matter in a thick piece, begins at the least direct gap of 3.40 eV.", "Some polarisation reaches 1 per μm at 5.64 eV, and at 5.80 eV all of them do, a spread of 0.15 eV. The first polarisation lies at 23° from a and the last at 53° from c, 84° apart.", "Up to 10 eV, the mean ε₂, smoothed by 0.1 eV, has peaks of 0.62 at 6.1 eV and 0.24 at 8.7 eV.", "The shift exceeds the gap that it corrects, so the strength of the absorption near the edge is uncertain. Where that absorption is strong, the index is uncertain too, even at long wavelengths. In a magnet one shift for all transitions is crude, and those within an ion's own shell, which colour many such crystals, are missing. With Pu, spin–orbit coupling could lower the edge by anything from almost nothing to about 1.2 eV, and no value from this spectrum is corrected for that. If p, d or f levels of Pu form a band edge, spin–orbit coupling mixes them, which can brighten a weak or forbidden transition, though not one that parity forbids, and can shrink the spread between polarisations. r²SCAN misplaces the f levels of Pu, so the transitions from or to them are unreliable.", "The remaining notes are on the crystal's structure and ground state.", "The ground state's moments on plutonium are the spins alone, without the orbital moments that spin–orbit coupling brings. The real moments on plutonium, and their order, may be quite different, or they may vanish.", "The magnetic order is undecided, since the lowest states are too close to rank with confidence."]}, "run_times": {"this_property": ["HSE06 single point with band energies, 2 runs (10 atoms, 36 k-points, bands at 7 k-points, spin-polarised): 2.5 to 2.8 min each on 16 vCPUs (Intel Xeon).", "PBEsol+U single point, 2 runs (10 atoms, 16 k-points, spin-polarised): 12 to 20 s each on 4 vCPUs (Intel Xeon).", "PBEsol+U search for the lowest filling of the orbitals (10 atoms, 16 k-points, spin-polarised, light settings): 1.9 min on 4 vCPUs (Intel Xeon).", "r²SCAN single point with independent-particle optics, 2 runs (10 atoms, 192 k-points, spin-polarised): 37 s (1 k-point for the optics, 27 empty bands) and 4.3 min (53 empty bands, k·p interpolation between the k-points) on 16 vCPUs (Intel Xeon).", "Together these used 2.9 vCPU-hours."]}}